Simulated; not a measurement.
{"formula": "RbGaAl2Br8", "space_group": "R-3", "property": "electric field gradients and quadrupole couplings", "method": {"name": "r²SCAN+rVV10", "program": "dft", "known_error": "In our tests on 74 crystals, 83 quadrupole couplings of various elements lay typically 10% from the measured ones, and within 25% four times in five, though small ones can be far off."}, "notes": ["The gradients are for atoms at rest. Vzz is the tensor's principal value of largest size. A coupling is the size of eQVzz/h, for the isotope's tabulated quadrupole moment Q (Stone, IAEA, INDC(NDS)-0833, 2021). A site's number counts its element's sites in the structure's order.", "The remaining notes are on the crystal's structure and ground state.", "The gap of a halide in r²SCAN+rVV10 is typically 25 to 35% too narrow, by our tests."], "structure": {"cell": {"a": 6.859, "c": 28.846}, "sites": [["Rb", "3a", 0, 0, 0], ["Ga", "3b", 0, 0, 0.5], ["Al", "6c", 0, 0, 0.255], ["Br", "6c", 0, 0, 0.3347], ["Br", "18f", -0.0039, 0.3699, 0.4378]], "relaxed_in": "r²SCAN+rVV10", "starting_structure": "a calculated one from the Alexandria database"}, "values": {"sites": {"Rb": {"Vzz_1e21_V_per_m2": -1.2, "asymmetry": 0.0, "isotope": "87Rb", "quadrupole_coupling_size_MHz": 3.86, "highest_NQR_line_MHz": 1.93}, "Ga": {"Vzz_1e21_V_per_m2": -0.161, "asymmetry": 0.0, "isotope": "69Ga", "quadrupole_coupling_size_MHz": 0.664, "highest_NQR_line_MHz": 0.332}, "Al": {"Vzz_1e21_V_per_m2": -0.23, "asymmetry": 0.0, "isotope": "27Al", "quadrupole_coupling_size_MHz": 0.83, "highest_NQR_line_MHz": 0.249}, "Br1": {"Vzz_1e21_V_per_m2": 26.3, "asymmetry": 0.0, "Vzz_axis": "along c (towards a neighbouring Al)", "isotope": "79Br", "quadrupole_coupling_size_MHz": 196, "highest_NQR_line_MHz": 98.1}, "Br2": {"Vzz_1e21_V_per_m2": 26.0, "asymmetry": 0.38, "Vzz_axis": "towards a neighbouring Al", "isotope": "79Br", "quadrupole_coupling_size_MHz": 194, "highest_NQR_line_MHz": 99.3}}}, "ground_state": {"method": "r²SCAN+rVV10", "program": "dft", "energy_above_hull_meV_per_atom": 9, "magnetic_order": "none"}, "notes_on_the_results": {"notes": ["By Löwdin's projections, Br1's p orbital along the axis of Vzz holds 1.63 electrons, and the two across it 1.90 each on average; Br2's p orbital along the axis of Vzz holds 1.62 electrons, and the two across it 1.88 each on average. These counts move charge from anions to cations, so they compare only between sites with like neighbours, and to about 0.03 electron. In our tests such counts followed large changes of a gradient, but not always those of about 10%."]}, "run_times": {"this_property": ["r²SCAN+rVV10 single point with electric field gradients (12 atoms, 108 k-points): 15 s on 4 vCPUs (AMD EPYC).", "r²SCAN+rVV10 single point (12 atoms, 108 k-points): 18 s on 4 vCPUs (AMD EPYC).", "Together these used 2.2 vCPU-minutes."]}}